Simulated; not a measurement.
{"property": "binding of a point defect to a dislocation", "host": "Ge", "host_structure": "diamond-cubic", "dislocation": "30° Shockley partial", "burgers_vector": "1/6⟨112⟩, 2.32 Å long", "line": "⟨110⟩", "glide_plane": "{111}", "form": "glide set, with its core atoms paired along the line", "defect": "interstitial O", "series": ["Interstitials at the 30° Shockley partial in Ge, by defect", "Interstitial O at the dislocations of Ge, by dislocation", "Interstitial O at the 30° Shockley partial in diamond-cubic elements, by host"], "definition": "The defect's energy in the perfect crystal less that at its best place found at the core, each over the same cell without it, so that a positive value means attraction. The defect is defined by the atoms added and removed, and may take any shape. The main value has the Fermi level at the middle of each method's own gap, and on each side the charge that HSE06 makes stable there, among those found. The cores' own bands keep their filling.", "cell": "A periodic cell of 576 atoms, 16.1 Å long along the line, has two straight dislocations of opposite sign, joined by a ribbon of intrinsic stacking fault. Each lies 19 Å from the nearest other, and the cell was strained to cancel its mean stress, except along the line. One dislocation takes the defect.", "method": "Plane-wave PAW DFT in our DFT code, at 0 K, with no vibrations or spin–orbit coupling. Every run has a cutoff of 330 eV (the middle of its fade, and below the program's default for many elements), with our DFT code's larger frozen core for Ge, and Gaussian smearing of 0.01 eV. r²SCAN relaxed the structures, at its own lattice. The values in HSE06 and a dielectric-dependent r²SCAN hybrid (5.6% exact exchange, which is 1/ε∞ in r²SCAN) are single points on those. Each supercell's energy follows our DFT code's search for lower electronic states, magnetic ones included. The reference is a perfect supercell of 576 atoms with the same length along the line. Forces are under 0.02 eV/Å, at the k-point (¼, ¼, ¼). Charged cells have Kumagai and Oba's correction, with r²SCAN's static permittivity (a mean of 17.7), and the two cells are aligned by the potential at the atoms farthest from the cores. A charge counts only where our own test finds its carriers bound to the defect, and not spread through the cell or along a core. A carrier that only a hybrid's own relaxation would trap is missed.", "search": "At the core the learned potential PET-MAD made 96 relaxations, from unlike hollows and other places and from random leaps. At each charge of the main search another learned potential relaxed 76 starts. In 32 more in all, the interstitial had changed places with a near atom. DFT relaxed 6 structures: the lowest of those. The perfect crystal was searched likewise, with 2 in DFT.", "known_errors": "This kind of calculation missed its small check against measurements. In Si, r²SCAN binds neutral O 44% and neutral B 90% more strongly than measured, and neutral Au 53% more weakly, though measurements average over sites. A weaker check of sites, mostly against images of nitride alloys, passed with 9 of 10: in eight cases in GaN, AlN and diamond (four from one experiment) r²SCAN puts the solute on the observed side of the core, as its size alone would, and in GaN it picks the dislocation that gathers more Al, but not the one that gathers more Mg. Binding energies in other hosts, and the charge levels, are unchecked. In 15 repeats, a cell with 1.8 times the atoms changed r²SCAN's binding by 0.025 eV (3%) on average, and by up to 0.08 eV (20%) for a charged dopant in GaAs. In 5, a longer line changed it by 0.016 eV (1%) on average. In 29 random cases, two searches from different seeds, one twice as wide and neither with exchanges of atoms, gave main values within 0.05 eV in 25. For a vacancy and an interstitial in SiC they differed by 0.6 and 0.7 eV (19 and 66%). In 6 cases the energy at some charge differed by over 0.1 eV, so the other charges and the levels are less sure. On 67 bindings in 14 semiconductors, r²SCAN in VASP differed by 0.024 eV (2%) on average, and at most by 0.18 eV (43%), for Cu in InP. That leaves out five in which VASP ended in another spin state, and those in which it gave no value. In 58 tests of r²SCAN, PBEsol and RPBE on small cells, these settings gave forces within 0.5% of those at 600 eV with the default cores.", "doubts": ["Some of these results are doubtful; see the notes after them."], "charge": {"at_the_core": 0, "in_the_perfect_crystal": 0}, "binding_energy_eV": {"r²SCAN": 0.81, "HSE06": 0.83, "dielectric-dependent r²SCAN hybrid": 0.83}, "agreement": "All find attraction. They span 0.02 eV, or 2% of their mean size.", "charge_levels": {"about": "Transitions between the charges that count, in eV above the perfect crystal's valence edge, so with no shallow, hydrogen-like ones. HSE06 has only the charges that r²SCAN makes stable in or near its gap, at the core or in the crystal. The core's are given only within the window in which the clean core stays neutral, as judged by the clean array's bands and by opening a bond to trap two carriers.", "r²SCAN": {"crystal's_gap": 0.34, "in_the_perfect_crystal": "none found", "window": [0.09, 0.23], "at_the_core": "none found", "binding_eV_with_the_Fermi_level_at_the_window's_ends": [0.81, 0.81]}, "HSE06": {"crystal's_gap": 0.77, "in_the_perfect_crystal": "none found", "window": [0.11, 0.61], "at_the_core": "none found", "binding_eV_with_the_Fermi_level_at_the_window's_ends": [0.83, 0.83]}}, "by_place": {"about": "r²SCAN's binding at each unlike place that it relaxed, with the charge 0 there and in the perfect crystal.", "columns": ["x from the core's middle (Å)", "y", "the clean site's volume (% over the crystal's)", "nearest atoms", "binding (eV)"], "rows": [[-0.8, -2.3, 5.2, "2 Ge at 1.79 Å", 0.81], [-0.8, -2.3, 3.5, "2 Ge at 1.79 Å", 0.81], [0.6, -2.3, 2.7, "2 Ge at 1.79 Å", 0.64], [0.1, 0.5, 3.5, "2 Ge at 1.79–1.80 Å", 0.53], [-0.2, -4.5, 3.2, "2 Ge at 1.78–1.79 Å", 0.38], [-2.8, -3.0, 4.0, "2 Ge at 1.77–1.79 Å", 0.34]]}, "structures_in_r²SCAN": {"about": "Of the main states. Atoms are given in Å from the guest, with z along the line, and at the core y normal to {111}. The crystal's nearest neighbours are 2.46 Å apart. An interstitial's clean site is the six nearest atoms of the clean cell. A Löwdin charge depends on its basis, and suits only a comparison of the two places.", "clean_core": {"period_ang": 8.03, "in_8.03_ang_of_line": {"rings_of_3_4_5_or_7_atoms": {"5": 3}, "atoms_without_their_four_usual_neighbours": {}}, "shortest_and_longest_bonds_ang": {"Ge–Ge": [2.41, 2.57]}, "least_and_greatest_bond_angle_deg": [90, 126]}, "at_the_core": {"ang_from_the_core's_middle": 2.4, "side": "away from the extra half-plane (stretched)", "clean_site's_Voronoi_volume_percent_over_the_crystal's": 5.2, "electron's_potential_energy_at_the_clean_site_over_the_far_atoms'_eV": -0.07, "nearest_atoms": "2 Ge at 1.79 Å", "host_atoms_that_moved_over_0.3_bonds": 0, "Lowdin_charge_e": -0.73, "moment_added_to_the_cell_muB": 0.0, "atoms": ["O 0.00 0.00 0.00", "Ge 0.47 -1.04 1.38", "Ge -1.13 -0.03 -1.39", "Ge -1.24 2.38 -1.68", "Ge 2.78 -0.23 1.60", "Ge -1.00 -0.20 3.09", "Ge 0.28 -0.98 -3.09", "Ge -1.29 2.21 2.56", "Ge 2.65 -0.22 -2.54", "Ge 0.29 -3.51 1.13", "Ge -3.36 -1.04 -1.15", "Ge -2.32 3.06 0.46", "Ge 3.81 -1.06 -0.51", "Ge 2.88 2.23 1.95", "Ge 0.89 3.28 -2.56", "Ge 3.01 2.21 -2.19"]}, "in_the_perfect_crystal": {"nearest_atoms": "2 Ge at 1.77 Å", "host_atoms_that_moved_over_0.3_bonds": 0, "Lowdin_charge_e": -0.75, "moment_added_to_the_cell_muB": 0.0, "relaxation_volume_from_the_cell's_pressure_ang3": 13.6, "atoms": ["O 0.00 0.00 0.00", "Ge -0.51 -1.67 -0.28", "Ge -0.51 1.67 -0.28", "Ge 1.84 2.26 -0.31", "Ge 0.64 -2.26 1.78", "Ge 0.62 -2.17 -2.37", "Ge -1.76 2.17 1.75", "Ge 2.88 1.24 1.68", "Ge 2.88 -1.24 1.69", "Ge -1.74 2.09 -2.35", "Ge -2.92 -2.09 -0.30", "Ge 2.89 -1.23 -2.29", "Ge 2.89 1.25 -2.30", "Ge -0.55 1.22 3.68", "Ge -0.56 -1.25 3.68"]}}, "notes_on_the_results": {"doubts": ["Our DFT code warned of gap_may_close in HSE06 and the dielectric-dependent r²SCAN hybrid."]}, "run_times": ["r²SCAN relaxation of the host alone in the dipole's cell, with a search for lower electronic states, in our DFT code (576 atoms): 397 s on 32 vCPUs (AMD EPYC).", "a search of a defect's sites and shapes, with the learned potential PET-MAD, 2 runs (576 atoms): 339 to 634 s each on 16 vCPUs (AMD EPYC).", "r²SCAN relaxation of the defect in the dipole's cell, with a search for lower electronic states, in our DFT code, 6 runs (577 atoms): 531 to 701 s each on 32 vCPUs (AMD EPYC).", "relaxations with a learned potential, and not DFT, 8 runs (577 atoms): 5 to 15 s each on one shared H100.", "HSE06 single point of the defect in the dipole's cell, with a search for lower electronic states, in our DFT code (577 atoms): 52 s on one H200.", "HSE06 single point of the host alone in the dipole's cell, with a search for lower electronic states, in our DFT code (576 atoms): 48 s on one H200.", "r²SCAN relaxation of carriers that the clean core traps, in the dipole's cell, with a search for lower electronic states, in our DFT code, 2 runs (576 atoms): 408 to 462 s each on 32 vCPUs (AMD EPYC).", "dielectric-dependent r²SCAN hybrid single point of the defect in the dipole's cell, with a search for lower electronic states, in our DFT code (577 atoms): 64 s on one H200.", "dielectric-dependent r²SCAN hybrid single point of the host alone in the dipole's cell, with a search for lower electronic states, in our DFT code (576 atoms): 66 s on one H200.", "r²SCAN relaxation of the host alone in the perfect supercell, with a search for lower electronic states, in our DFT code (576 atoms): 359 s on 32 vCPUs (AMD EPYC).", "r²SCAN relaxation of the defect in the perfect supercell, with a search for lower electronic states, in our DFT code, 2 runs (577 atoms): 594 to 640 s each on 32 vCPUs (AMD EPYC).", "HSE06 single point of the defect in the perfect supercell, with a search for lower electronic states, in our DFT code (577 atoms): 53 s on one H100.", "HSE06 single point of the host alone in the perfect supercell, with a search for lower electronic states, in our DFT code (576 atoms): 46 s on one H200.", "dielectric-dependent r²SCAN hybrid single point of the defect in the perfect supercell, with a search for lower electronic states, in our DFT code (577 atoms): 60 s on one H200.", "dielectric-dependent r²SCAN hybrid single point of the host alone in the perfect supercell, with a search for lower electronic states, in our DFT code (576 atoms): 62 s on one H200."]}